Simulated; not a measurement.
{"title": "HCl splitting its H–Cl bond, from starts over AlF₂ and O, on fluorinated α-Al₂O₃(0001), with 5.1 terminal F and 5.1 bridging F per nm²", "sort": "a cation's further halogenation", "process": "chemical etching, by neutral molecules or atoms in a vacuum, with no ions, light or solvent", "equation": "*AlF₂ + HCl(g) → *AlF₂–Cl + H (on 1 O)", "notation": "A star marks an atom that is bound to the rest of the solid, a dot a dangling bond, and (g) one molecule or atom in the gas. A cation is written with every halogen that touches it, shared ones included, and without its other anions, so that isn't its valence.", "surface": "fluorinated α-Al₂O₃(0001), with 5.1 terminal F and 5.1 bridging F per nm².", "molecules": ["HCl, hydrogen chloride"], "series": [{"series": "A molecule parts over two of the surface's atoms (the proton's relay: none; the surface: fluorinated α-Al₂O₃(0001), with 5.1 terminal F and 5.1 bridging F per nm²; the site: 1; the cation's halogens: F₂; the atoms to which its halves are drawn: Al and O)", "what_changes": "the etchant", "here": "HCl"}, {"series": "A molecule parts over two of the surface's atoms (the etchant: HCl; the proton's relay: none; the cation's halogens: F₂; the atoms to which its halves are drawn: a cation and O)", "what_changes": "the surface and its site", "here": "fluorinated α-Al₂O₃(0001), with 5.1 terminal F and 5.1 bridging F per nm²; site 1, Al and O"}], "method": {"slab": "The slab was cut from the bulk crystal, with 4 Al–O₃–Al layers, of which the lowest is held. Some of the top layer's O were each exchanged for two F, at places that were sought with the learned potential PET-MAD and ranked in r²SCAN+rVV10. Its back has the same ending, which is held too. For this record DFT relaxed all but the 42 held atoms of the slab's 154 (Al₅₆O₇₀F₂₈), in a periodic cell of 12.58 by 12.58 Å at 120° (1.37 nm²) that is 25 Å high. The cell's sides and the held atoms' places were set beforehand, with our DFT code, another plane-wave PAW code.", "dft": "Plane-wave PAW DFT in VASP 6.6.1, with a cutoff of 500 eV, the Γ point alone, Gaussian smearing of 0.01 eV and a dipole correction. Each gas is one molecule in a box, at the same cutoff. The PAW datasets are VASP's Al, Cl_h, F_GW_new, H_GW and O_GW_new, whose projectors are applied in real space on slabs. Structures were converged on r²SCAN+rVV10's own forces, to 0.03 eV/Å unless a doubt says otherwise, by our optimiser, in which a learned potential only chooses the next point. A few later relaxations took BFGS steps instead. Each energy is then a single point from a fresh start, with its total moment held at a whole number. Where a closed shell on a slab had orbitals that polarise easily, or a narrow gap, a start with opposed moments was tried too, and a triplet if that won, if the gap was narrow or, in r²SCAN+rVV10, if one atom had filled and empty levels close together. A molecule with a small gap was tried at other total moments. Other methods began from r²SCAN+rVV10's moments, and on a slab kept an open shell's total. The lowest state is given, and that search can miss a lower one. The values in HSE06-D3(BJ), rev-vdW-DF2 and RPBE are such single points on r²SCAN+rVV10's structures, and not those methods' own minima or saddles. RPBE has no dispersion term, so can put a state that dispersion binds, as it does a large adsorbed molecule, far too high. Short launches in RPBE start each run, seed its spins, and print the charges of r²SCAN+rVV10's orbitals, which they then hold still. Their energies and forces, of which VASP can warn, aren't used. HSE06's exact exchange is on VASP's coarser grid (PRECFOCK = Fast), which by an estimate puts about 1% of such cases off by 0.02 to 0.05 eV, or over 10% of a small value.", "search": "Paths were searched with the potential PET-MAD (PET-MAD-S 1.6, learned from r²SCAN without spin), with D3(BJ) added. From 2 choices of reacting atoms it relaxed 109 poses with the bonds half made, tried to climb from 15 of them to saddles, and drove the bonds from 10 other starts, and found 24 paths, repeats included. 2 of the lowest paths were then tried in DFT. The record gives one that runs downhill from the gas if there is one, and otherwise the lowest, preferring those without side reactions. Each saddle has a negative curvature in DFT, and was followed down on both sides. A lower path, or another reaction altogether, may exist. Any barrier between the gas and the path's start wasn't searched for in DFT. Beside those counts, a second search from 33 new starts, with another learned potential, offered DFT two further paths.", "zero_point_terms": "They are harmonic, from the vibrations of 9 atoms at and around the reacting bonds, with all the others held. DFT's are from central differences of 0.03 Å, which soften the turning of an X–H, so that a free H₂'s or HF's reads up to about 200i cm⁻¹. "}, "known_errors": ["This sort of step hasn't been checked against measurements. Where 17 saddles from the same search were set against experiments, mostly for small molecules on silicon and metals, r²SCAN+rVV10's energy from the gas was off by 0.38 eV on average (70% of their mean size), and too low in 16. These checks, and any counts of repeated searches, are from calculations in our DFT code, another code. The quickest 26 of 28 steps that were searched afresh in both codes had the same sort of outcome, though in one a search found only a part of the path. Their r²SCAN+rVV10 barriers and other energies differed by a mean 0.018 eV (under 2%), and by at most 0.05 eV but for two reaction energies (0.13 and 0.28 eV), whose searches probably found different products. The other 2 weren't compared.", "In a random 44 steps with a whole barrier, a harder search from another seed moved that by a mean 0.04 eV (3%), and lowered no highest saddle by over 0.05 eV, but in two it found only a barrier 0.3 or 0.5 eV (5 or 48%) higher. Of eight with a partial or stray path, it lowered one by 1.05 eV (75% of those barriers' mean). Of 11 with no barrier, it gave a saddle in one. ", "Energies are electronic ones, extrapolated to no smearing, with no zero-point, thermal or entropy terms and no spin–orbit coupling. They hold for this slab and coverage, and the slab's size wasn't varied for this case."], "reacting_bonds": {"mechanism_searched": "The molecule's Cl goes to Al. Its H is drawn towards O, but may end elsewhere.", "site_and_mechanism": "over two bonded atoms", "bonds_to_form": ["Al141–Cl155"], "bonds_to_break": ["Cl155–H156"], "pairs_that_the_search_drew_together": ["O121–H156"], "bonds_free_to_break_or_stay": ["Al141–O121"]}, "outcome": "One saddle was found on the path.", "values": [{"quantity": "barrier", "definition": "The energy of the saddle less that of the path's start.", "eV": {"r²SCAN+rVV10": 0.7, "HSE06-D3(BJ)": 0.73, "rev-vdW-DF2": 0.66, "RPBE": 0.75}, "agreement": "The slab's 3 methods with dispersion span 0.07 eV, or 10% of r²SCAN+rVV10's value.", "zero_point_term_to_add_eV": {"r²SCAN+rVV10": -0.06}}, {"quantity": "saddle's energy from the gas", "definition": "The energy of the saddle less that of the reactants apart. It's negative where the saddle lies below the gas's level.", "eV": {"r²SCAN+rVV10": 0.23, "HSE06-D3(BJ)": 0.34, "rev-vdW-DF2": 0.29, "RPBE": 0.89}, "agreement": "The slab's 3 methods with dispersion agree on the sign, and span 0.11 eV, or 48% of r²SCAN+rVV10's value. RPBE, without dispersion, has the same sign as r²SCAN+rVV10.", "zero_point_term_to_add_eV": {"r²SCAN+rVV10": 0.0}}, {"quantity": "reverse barrier", "definition": "The energy of the saddle less that of the path's end.", "eV": {"r²SCAN+rVV10": 0.58, "HSE06-D3(BJ)": 0.68, "rev-vdW-DF2": 0.53, "RPBE": 0.7}, "agreement": "The slab's 3 methods with dispersion span 0.15 eV, or 26% of r²SCAN+rVV10's value.", "zero_point_term_to_add_eV": {"r²SCAN+rVV10": -0.14}}, {"quantity": "largest rise", "definition": "Each method's own largest rise from one state to a later one, between the reactants and the products, among the states that it calculated. In r²SCAN+rVV10 it's from the path's start to the saddle.", "eV": {"r²SCAN+rVV10": 0.7, "HSE06-D3(BJ)": 0.73, "rev-vdW-DF2": 0.66, "RPBE": 0.89}, "agreement": "The slab's 3 methods with dispersion span 0.07 eV, or 10% of r²SCAN+rVV10's value.", "zero_point_term_to_add_eV": {"r²SCAN+rVV10": -0.06}}, {"quantity": "adsorption energy", "definition": "The energy of the path's start less that of the reactants apart. It's negative where the gas binds, before it reacts. Only places near the reacting sites were searched.", "eV": {"r²SCAN+rVV10": -0.46, "HSE06-D3(BJ)": -0.4, "rev-vdW-DF2": -0.38, "RPBE": 0.14}, "agreement": "The slab's 3 methods with dispersion agree on the sign, and span 0.08 eV, or 17% of r²SCAN+rVV10's value. RPBE, without dispersion, has the opposite sign to r²SCAN+rVV10.", "zero_point_term_to_add_eV": {"r²SCAN+rVV10": 0.06}}, {"quantity": "reaction energy", "definition": "The energy of the path's end less that of the reactants apart. It's negative where the step releases energy. The product is the minimum in which this path ends, and may not be the lowest.", "eV": {"r²SCAN+rVV10": -0.35, "HSE06-D3(BJ)": -0.34, "rev-vdW-DF2": -0.24, "RPBE": 0.2}, "agreement": "The slab's 3 methods with dispersion agree on the sign, and span 0.11 eV, or 31% of r²SCAN+rVV10's value. RPBE, without dispersion, has the opposite sign to r²SCAN+rVV10.", "zero_point_term_to_add_eV": {"r²SCAN+rVV10": 0.13}}, {"quantity": "reaction energy to the lowest product found", "definition": "The energy of the same bond's splitting, to the lowest product found, which was built from another form of it by exchanging the places of unlike groups on one or two atoms, and relaxed by DFT. No path to that product was calculated. This case's series take this value. Its route or site: over two bonded atoms. In it O121 is bonded to H156, Al117 and Al106; Al141 is bonded to F148, O133, F134 and Cl155; Cl155 is bonded to Al141; H156 is bonded to O121. The lowest product also has O121–Al141 parted, which its energy includes.", "eV": {"r²SCAN+rVV10": -0.46, "HSE06-D3(BJ)": -0.43, "rev-vdW-DF2": -0.32, "RPBE": 0.18}, "agreement": "The slab's 3 methods with dispersion agree on the sign, and span 0.14 eV, or 30% of r²SCAN+rVV10's value. RPBE, without dispersion, has the opposite sign to r²SCAN+rVV10."}], "rate_constants": {"about": "log₁₀ of rates in s⁻¹ over one saddle at one site, by harmonic transition-state theory. Each takes its method's energies, and r²SCAN+rVV10's quantum vibrations of the atoms that the zero-point terms cover, with those under 50 cm⁻¹ raised to that. The spread is that of the methods with dispersion. It isn't the whole error, since tunnelling, other paths, anharmonic motion and the other atoms' entropy are left out. None is given where a barrier is too low for the theory, or from a molecule that the method binds by under 3kT. They haven't been checked against measurements, and aren't rates of growth or etching.", "tables": [{"of": "From the gas over the saddle. It's for a free site and an ideal gas at 1 Torr, and holds while adsorbed molecules mostly desorb again. None is given where they would mostly fill the site.", "rates": [{"celsius": 25, "log10_per_second": {"r²SCAN+rVV10": -1.3, "HSE06-D3(BJ)": -3.1, "rev-vdW-DF2": -2.2, "RPBE": -12.5}, "spread_in_decades": 1.8}, {"celsius": 250, "log10_per_second": {"r²SCAN+rVV10": 0.3, "HSE06-D3(BJ)": -0.7, "rev-vdW-DF2": -0.2, "RPBE": -6.1}, "spread_in_decades": 1.0}, {"celsius": 600, "log10_per_second": {"r²SCAN+rVV10": 1.3, "HSE06-D3(BJ)": 0.7, "rev-vdW-DF2": 1.0, "RPBE": -2.6}, "spread_in_decades": 0.6}]}, {"of": "From the path's start over the saddle. The molecule can desorb instead, so this doesn't rank gases by how readily they react.", "rates": [{"celsius": 25, "log10_per_second": {"r²SCAN+rVV10": 1.7, "HSE06-D3(BJ)": 1.1, "rev-vdW-DF2": 2.3, "RPBE": null}, "spread_in_decades": 1.2}, {"celsius": 250, "log10_per_second": {"r²SCAN+rVV10": 6.4, "HSE06-D3(BJ)": 6.0, "rev-vdW-DF2": 6.7, "RPBE": null}, "spread_in_decades": 0.7}, {"celsius": 600, "log10_per_second": {"r²SCAN+rVV10": 8.9, "HSE06-D3(BJ)": 8.7, "rev-vdW-DF2": 9.1, "RPBE": null}, "spread_in_decades": 0.4}]}, {"of": "Backwards from the path's end over the saddle.", "rates": [{"celsius": 25, "log10_per_second": {"r²SCAN+rVV10": 4.7, "HSE06-D3(BJ)": 3.1, "rev-vdW-DF2": 5.7, "RPBE": 2.8}, "spread_in_decades": 2.6}, {"celsius": 250, "log10_per_second": {"r²SCAN+rVV10": 8.0, "HSE06-D3(BJ)": 7.1, "rev-vdW-DF2": 8.6, "RPBE": 6.9}, "spread_in_decades": 1.5}, {"celsius": 600, "log10_per_second": {"r²SCAN+rVV10": 9.9, "HSE06-D3(BJ)": 9.3, "rev-vdW-DF2": 10.2, "RPBE": 9.2}, "spread_in_decades": 0.9}]}]}, "states": {"about": "All of these are r²SCAN+rVV10's, unless a key names another method. An atom's number is its place in the cell, and a bonded neighbour is any atom within about 1.3 times the sum of the covalent radii, which at a saddle can be a mere contact. Energies count from the surface before the step, with any arriving gas far away. An imaginary wavenumber is from DFT's curvature along a direction that the optimiser's model gave, so its size is roughly a lower limit. Stiff vibrations are the harmonic ones above 1300 cm⁻¹, of the atoms around the reacting bonds alone. A slab's gap and edges are those of the whole thin slab at its k-points, surface states and underside included, so they aren't the material's own. Where a molecule has no bound empty level, its LUMO is a state of its box. The dipole is the whole cell's, and is positive where its positive end is on top. Bader's charges are from VASP's smooth valence density, in basins that critic2 found, and in tests lay up to 0.23 e from those of our DFT code (about 6% of Si's, and 10% of H's). ", "in_order": [{"state": "the surface before the step", "is": "a minimum", "lengths_Å": {"Al141–O121": 1.75}, "bonded_neighbours_Å": {"O121": "Al141 1.75, Al117 1.80, Al106 1.85", "Al141": "F148 1.63, F134 1.87, O133 1.75, O121 1.75"}, "bader_charges_e": {"O121": -1.64, "Al141": 2.5}, "gap_eV": {"r²SCAN+rVV10": 6.53, "HSE06-D3(BJ)": 7.61}, "band_edges_from_the_vacuum_eV": {"r²SCAN+rVV10": {"highest_filled": -10.28, "lowest_empty": -3.75}, "HSE06-D3(BJ)": {"highest_filled": -11.19, "lowest_empty": -3.59}}, "dipole_e_Å": -0.01}, {"state": "the arriving gas", "is": "a molecule of HCl", "lengths_Å": {"Cl155–H156": 1.28}, "stiff_vibrations_per_cm": [2979], "bonded_neighbours_Å": {"Cl155": "H156 1.28", "H156": "Cl155 1.28"}, "bader_charges_e": {"Cl155": -0.3, "H156": 0.3}, "homo_lumo_gap_eV": {"r²SCAN+rVV10": 7.79, "HSE06-D3(BJ)": 8.3}}, {"state": "the path's start", "is": "a minimum", "energy_eV": -0.46, "lengths_Å": {"Al141–Cl155": 2.48, "Cl155–H156": 1.32, "O121–H156": 3.69, "Al141–O121": 1.77}, "stiff_vibrations_per_cm": [2425], "bonded_neighbours_Å": {"O121": "Al141 1.77, Al117 1.81, Al106 1.87", "Al141": "F148 1.65, F134 2.13, O133 1.77, O121 1.77, Cl155 2.48", "Cl155": "H156 1.32, Al141 2.48", "H156": "Cl155 1.32"}, "bader_charges_e": {"O121": -1.64, "Al141": 2.5, "Cl155": -0.44, "H156": 0.45, "sum over the atoms from the gas": 0.01}, "gap_eV": {"r²SCAN+rVV10": 6.5, "HSE06-D3(BJ)": 7.57}, "dipole_e_Å": 0.37}, {"state": "the saddle", "is": "a saddle", "energy_eV": 0.23, "lengths_Å": {"Al141–Cl155": 2.33, "Cl155–H156": 1.46, "O121–H156": 1.37, "Al141–O121": 1.93}, "angles_deg": {"H156–Cl155–Al141": 62, "O121–Al141–Cl155": 77}, "imaginary_wavenumber_per_cm": 589, "stiff_vibrations_per_cm": [1543], "bonded_neighbours_Å": {"O121": "Al117 1.85, Al141 1.93, Al106 1.94", "Al141": "F148 1.65, F134 2.03, O133 1.76, O121 1.93, Cl155 2.33", "Cl155": "H156 1.46, Al141 2.33", "H156": "Cl155 1.46"}, "bader_charges_e": {"O121": -1.56, "Al141": 2.5, "Cl155": -0.54, "H156": 0.47, "sum over the atoms from the gas": -0.07}, "gap_eV": {"r²SCAN+rVV10": 6.36, "HSE06-D3(BJ)": 7.33}, "dipole_e_Å": 0.11}, {"state": "the path's end", "is": "a minimum", "energy_eV": -0.35, "lengths_Å": {"Al141–Cl155": 2.12, "Cl155–H156": 1.96, "O121–H156": 0.99, "Al141–O121": 3.14}, "stiff_vibrations_per_cm": [3268], "bonded_neighbours_Å": {"O121": "H156 0.99, Al117 1.78, Al106 1.82", "Al141": "F148 1.65, F134 1.88, O133 1.75, Cl155 2.12", "Cl155": "Al141 2.12", "H156": "O121 0.99"}, "bader_charges_e": {"O121": -1.55, "Al141": 2.48, "Cl155": -0.75, "H156": 0.69, "sum over the atoms from the gas": -0.06}, "gap_eV": {"r²SCAN+rVV10": 6.19, "HSE06-D3(BJ)": 7.04}, "dipole_e_Å": 0.02}]}, "structures": {"about": "Positions in Å of the reacting groups and the atoms that hold them, with the vacuum along +z. The minima and saddles are r²SCAN+rVV10's. The slab is periodic in its plane, so two bonded atoms may be printed a cell apart.", "the path's start": "Al106 10.81 2.13 13.58; Al117 11.55 4.67 13.90; O121 10.45 3.53 14.76; O133 7.68 3.08 14.78; F134 8.68 5.72 14.64; Al141 8.98 3.89 15.67; F148 8.79 4.95 16.93; Cl155 9.24 2.42 17.65; H156 9.53 1.15 17.43", "the saddle": "Al106 10.80 2.12 13.55; Al117 11.57 4.69 13.88; O121 10.44 3.55 14.80; O133 7.65 3.08 14.77; F134 8.69 5.70 14.65; Al141 8.81 3.99 15.73; F148 8.18 4.99 16.89; Cl155 9.96 2.69 17.29; H156 10.63 3.00 16.04", "the path's end": "Al106 10.83 2.10 13.55; Al117 11.59 4.70 13.86; O121 10.56 3.50 14.69; O133 7.51 3.09 14.80; F134 8.42 5.64 15.04; Al141 7.86 4.20 16.11; F148 6.64 4.71 17.10; Cl155 9.47 3.63 17.37; H156 10.41 3.43 15.66"}, "run_times": ["search for the step's paths with the learned potential PET-MAD and D3(BJ) (156 atoms): 1,128 s on 16 vCPUs (Intel Xeon).", "starts for a second search with the learned potential PET-MAD and D3(BJ) (156 atoms): 372 s on 8 vCPUs (AMD EPYC).", "searches for saddles and their ends with a learned potential, and not DFT (156 atoms): 71 s on one shared H100.", "single points on a second search's paths with the learned potential PET-MAD and D3(BJ) (156 atoms): 125 s on 4 vCPUs (AMD EPYC).", "r²SCAN+rVV10 relaxation in VASP, with the learned potential PET-MAD choosing the steps, 4 runs (154 to 156 atoms): 996 to 2,151 s each on 32 vCPUs (AMD EPYC, Intel Xeon).", "r²SCAN+rVV10 single point in VASP, after a rough start in RPBE, 8 runs (154 to 156 atoms): 286 to 677 s each on 32 vCPUs (AMD EPYC, Intel Xeon).", "r²SCAN+rVV10 relaxation of a molecule in VASP, with the learned potential PET-MAD choosing the steps (2 atoms): 57 s on 8 vCPUs (AMD EPYC).", "r²SCAN+rVV10 single point of a molecule in VASP, after a rough start in RPBE (2 atoms): 91 s on 8 vCPUs (AMD EPYC).", "r²SCAN+rVV10 search for saddles and their ends in VASP, with the learned potential PET-MAD choosing the steps (156 atoms): 40,196 s on 32 vCPUs (AMD EPYC).", "search for the lowest product with the learned potential PET-MAD and D3(BJ) (156 atoms): 479 s on 16 vCPUs (Intel Xeon).", "r²SCAN+rVV10 relaxation in VASP, by BFGS steps (156 atoms): 1,288 s on 32 vCPUs (Intel Xeon).", "rev-vdW-DF2 single point in VASP, after a rough start in RPBE, 5 runs (154 to 156 atoms): 267 to 470 s each on 16 vCPUs (AMD EPYC, Intel Xeon).", "RPBE single point in VASP, after a rough start in RPBE, 5 runs (154 to 156 atoms): 234 to 357 s each on 16 vCPUs (AMD EPYC, Intel Xeon).", "HSE06-D3(BJ) single point in VASP, after a rough start in RPBE, 5 runs (154 to 156 atoms): 651 to 1,564 s each on 32 vCPUs (AMD EPYC, Intel Xeon).", "rev-vdW-DF2 single point of a molecule in VASP, after a rough start in RPBE (2 atoms): 48 s on 8 vCPUs (AMD EPYC).", "RPBE single point of a molecule in VASP, after a rough start in RPBE (2 atoms): 26 s on 8 vCPUs (AMD EPYC).", "HSE06-D3(BJ) single point of a molecule in VASP, after a rough start in RPBE (2 atoms): 37 s on 8 vCPUs (AMD EPYC).", "r²SCAN+rVV10 force constants by finite differences in VASP, 4 runs (154 to 156 atoms): 3,831 to 16,287 s each on 32 vCPUs (AMD EPYC, Intel Xeon).", "r²SCAN+rVV10 force constants by finite differences in VASP (2 atoms): 359 s on 8 vCPUs (AMD EPYC)."]}